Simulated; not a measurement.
{"formula": "Ni2FeSbO6", "space_group": "R3", "property": "lattice thermal conductivity", "of": {"temperature_K": 600}, "method": {"name": "the phonons' Boltzmann equation with three-phonon, four-phonon and isotope scattering but none by spins, and wave-like tunnelling between branches, on forces from r²SCAN+U", "program": "The DFT code, phono3py 4.13 and FourPhonon 1.3, with our own scripts for the force constants", "known_error": "In our test of r²SCAN near 300 K on 44 crystals that are bonded in three dimensions, it lay typically 13% above single crystals' measured values and 50% above polycrystals', and one in ten was off by a factor of 2. None of those was a metal or a magnet, or held hydrogen."}, "notes": ["The crystal is taken as perfectly ordered, and any mixing of its elements on one kind of site, as in a solid solution, would usually lower the conductivity, and greatly if their masses differ widely.", "The conductivity is a mean over directions, for the perfect lattice as it is at 0 K, whether or not that survives to this temperature.", "The force constants were fitted to the forces in 70 randomly displaced supercells, with Born charges found by perturbation theory with PBEsol+U, on the crystal as relaxed in that, with a U of 3.5 eV on Fe and 6.2 eV on Ni.", "The forces are those of the antiferromagnetic state that was calculated, at 0 K. Heat that the spins carry is left out, and so is their scattering of phonons. That scattering would lower the lattice's part, above all where the spins are disordered. In our test at 300 K, MnF₂, MnO and MnTe, and NiO and Fe₂O₃ with a U, came out at 0.7 to 1.4 times their measured conductivities, but Cr₂O₃ at 3.4 times.", "The strongest bonds set the cubic forces' share, which says little of a loosely held atom.", "The carriers' medians are weighted by the heat that each mode carries, and that of the free path needn't be the product of the other two. These medians follow whichever modes still carry the heat, so more scattering can raise them.", "Branches are counted from the lowest at each wavevector.", "The phonons' mesh has 1,089 wavevectors, and a listed mode's share of the heat is that of all its equivalent wavevectors together. The modes nearest Γ also stand for the longer waves that the mesh misses, so their shares, and those of the lowest frequencies, depend on the mesh.", "Tunnelling between branches is in the conductivity, and is left out of the shares of the heat and of the medians.", "An element's sites are numbered in the order in which the structure lists them.", "The heat capacity and the diffusivity too are the vibrations' alone.", "Wavevectors q are in the reciprocal axes of the conventional cell.", "The values leave out spin–orbit coupling.", "The remaining notes are on the crystal's structure and ground state.", "In our tests on oxides, the gap in r²SCAN with a U missed measured ones by 0.5 eV on average, and was about as often too wide as too narrow.", "r²SCAN+U can choose the wrong magnetic order, or give one to a crystal that really has none."], "structure": {"cell": {"a": 5.121, "c": 13.84}, "sites": [["Ni", "3a", 0, 0, 0], ["Ni", "3a", 0, 0, 0.4944], ["Fe", "3a", 0, 0, 0.2048], ["Sb", "3a", 0, 0, 0.6981], ["O", "9b", 0.0356, 0.3519, 0.7664], ["O", "9b", 0.0374, 0.6773, 0.2686]], "relaxed_in": "r²SCAN+U (U = 2.4 eV on Ni and 2.5 eV on Fe)", "starting_structure": "a calculated one from the Alexandria database"}, "values": {"conductivity_W_per_m_K": 6.3, "conductivity_by_axis_W_per_m_K": {"a": 6.2, "b": 6.2, "c": 6.4}, "isotopically_pure_conductivity_W_per_m_K": 6.3, "conductivity_in_100_nm_grains_W_per_m_K": 4.4, "frequency_below_which_heat_is_carried_in_100_nm_grains_cm-1": {"50%": 98, "90%": 223}, "percent_of_heat_by_the_lowest_three_branches_in_100_nm_grains": 82, "lattice_thermal_diffusivity_mm2_per_s": 1.7, "isochoric_heat_capacity_MJ_per_m3_K": 3.66, "heat_carriers": {"median_free_path_nm": 32, "median_speed_km_per_s": 3.7, "median_lifetime_ps": 7.1, "percent_of_heat_capacity_that_carries_half_the_heat": 0.58}, "frequency_below_which_heat_is_carried_cm-1": {"50%": 75, "90%": 194}, "percent_of_heat_by_frequency_cm-1": {"0 to 50": 26, "50 to 75": 24, "75 to 100": 15, "100 to 125": 15, "125 to 150": 7, "150 to 175": 3, "175 to 200": 2, "200 to 225": 3, "225 to 250": 3, "over 250": 4}, "percent_of_heat_by_branch": {"1": 28, "2": 27, "3": 32, "4": 1, "5": 1, "6": 1, "7 to 30": 9}, "modes_that_carry_the_most_heat": [{"branch": 3, "at": "q = (1/11, 0, 0)", "equivalent_wavevectors": 6, "frequency_cm-1": 50, "speed_km_per_s": 7.2, "lifetime_ps": 26, "percent_of_heat": 8.3}, {"branch": 3, "at": "q = (0, 0, 1/3)", "equivalent_wavevectors": 2, "frequency_cm-1": 55, "speed_km_per_s": 6.7, "lifetime_ps": 41, "percent_of_heat": 5.2}, {"branch": 1, "at": "q = (1/11, 0, 0)", "equivalent_wavevectors": 6, "frequency_cm-1": 26, "speed_km_per_s": 3.8, "lifetime_ps": 38, "percent_of_heat": 3.4}, {"branch": 2, "at": "q = (1/11, 0, 0)", "equivalent_wavevectors": 6, "frequency_cm-1": 27, "speed_km_per_s": 4.0, "lifetime_ps": 32, "percent_of_heat": 3.0}, {"branch": 1, "at": "q = (0, 1/11, 1/3)", "equivalent_wavevectors": 6, "frequency_cm-1": 40, "speed_km_per_s": 3.7, "lifetime_ps": 34, "percent_of_heat": 2.9}, {"branch": 3, "at": "q = (1/11, 0, 1/3)", "equivalent_wavevectors": 6, "frequency_cm-1": 74, "speed_km_per_s": 6.8, "lifetime_ps": 9.3, "percent_of_heat": 2.6}, {"branch": 3, "at": "q = (1/11, 1/11, 0)", "equivalent_wavevectors": 6, "frequency_cm-1": 85, "speed_km_per_s": 6.9, "lifetime_ps": 8.8, "percent_of_heat": 2.1}, {"branch": 3, "at": "q = (0, 1/11, 1/3)", "equivalent_wavevectors": 6, "frequency_cm-1": 74, "speed_km_per_s": 6.7, "lifetime_ps": 7.0, "percent_of_heat": 1.9}], "heat_capacity_weighted_anharmonic_linewidth_percent_of_frequency": 3.0, "cubic_forces_at_classical_thermal_displacements_percent_of_harmonic": 21, "four_phonon_percent_of_heat_carrying_phonons_scattering": 6, "tunnelling_percent_of_conductivity": 7}, "ground_state": {"method": "r²SCAN+U", "program": "dft", "energy_above_hull_meV_per_atom": 21, "magnetic_order": "antiferromagnetic"}, "notes_on_the_results": {"notes": ["The conductivity would be 6% higher without four-phonon scattering, and unchanged in the relaxation-time approximation.", "Our own correction for the longest sound waves, which phono3py's mesh samples poorly, gives 14% of the conductivity.", "The grains' walls are taken to scatter every phonon. The conductivity in grains includes 0.45 W/(m K) of tunnelling, which was calculated again with the walls' scattering added to the modes' widths.", "Tunnelling isn't calculated again for the mean values without four-phonon scattering and with one isotope of each element, but is held at 0.44 W/(m K).", "By the fitted force constants, the lowest optical mode at Γ is 179 cm⁻¹, moving the atoms mostly along c, with 63% of its kinetic energy on Ni (41% on Ni1 and 22% on Ni2), 18% on Sb and 17% on Fe; and the lowest mode of the waves that double the cell, at q = (0, 0, 3/2), is 116 cm⁻¹, moving the atoms mostly perpendicular to c, with 46% of its kinetic energy on Sb, 31% on Ni (26% on Ni1) and 19% on O (12% on O1). A mode can be low because its atoms are heavy, so these shares needn't show which atom is held most loosely.", "A separate calculation of its harmonic spectrum, by frozen waves, found no imaginary mode at its own wavevectors."]}, "run_times": {"this_property": ["Drawing of randomly displaced supercells: 3 s on 4 vCPUs (AMD EPYC).", "r²SCAN+U single point, 74 runs (spin-polarised): from 15 s (60 atoms, 6 k-points) to 74 s (100 atoms, 2×2×2 k-mesh) on 16 vCPUs (AMD EPYC), summing to 42 min.", "PBEsol+U single point (20 atoms, 49 k-points, spin-polarised): 11 s on 4 vCPUs (AMD EPYC).", "PBEsol+U single point (20 atoms, 242 k-points, spin-polarised): 15 s on 16 vCPUs (AMD EPYC).", "PBEsol+U relaxation (20 atoms, 49 k-points, spin-polarised, 5 steps): 12 s on 16 vCPUs (AMD EPYC).", "PBEsol+U single point with band energies, 3 runs (20 atoms, 242 k-points, spin-polarised): from 20 s (bands at 47 k-points) to 24 s (bands at 56 k-points) on 16 vCPUs (AMD EPYC), summing to 64 s.", "PBEsol+U DFPT permittivity and Born charges with their ground state (20 atoms, 81 k-points, further k-points of its own for the field's response, spin-polarised): 51 s on 16 vCPUs (AMD EPYC).", "phono3py and FourPhonon, phonon Boltzmann transport with three-phonon scattering and randomly sampled four-phonon processes, after a fit of force constants to given forces (10 atoms, 1,089 three-phonon q-points): 4.0 min on 16 vCPUs (AMD EPYC).", "Together these used 13 vCPU-hours."]}}